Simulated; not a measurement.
{"formula": "BaSb2O6", "space_group": "P-31m", "property": "point defect", "of": {"defect": "O vacancy"}, "method": {"name": "HSE06 supercell at one k-point, with the atoms held where r²SCAN left them after a search in PBEsol, and corrected for its size", "program": "VASP 6.6.1, with our DFT code for the band gap and the permittivities, and pydefect 0.10.1 for the correction", "known_error": "Seven anion vacancies' levels were 0.5 eV from measured ones on average."}, "notes": ["Charges from +2 to −2 were calculated, in a supercell of 72 atoms whose images lie 10.6 Å apart. There, at one mean-value k-point, away from Γ, VASP relaxed eleven defect structures with PBEsol, and then, with r²SCAN, the best at each charge that the defect held. A relaxation stops, often at its first step in the second functional, once it is predicted to gain under 4 meV more in the first or 8 meV in the second, and that gain is counted. One that runs out of steps may have up to 50 meV left. The size correction (after Kumagai and Oba) uses a static permittivity of 7.7 to 10.1 by axis.", "The remaining notes are on the crystal's structure and ground state.", "The gap in r²SCAN is typically 20 to 30% too narrow, by our tests."], "caution": "Some of these results are doubtful; see the notes after them.", "structure": {"cell": {"a": 5.323, "c": 5.808}, "sites": [["Ba", "1a", 0, 0, 0], ["Sb", "2d", "1/3", "2/3", 0.5], ["O", "6k", 0.3851, 0, 0.6928]], "relaxed_in": "r²SCAN", "starting_structure": "a measured one from the Crystallography Open Database"}, "values": {"host_band_gap_eV": 4.83, "stable_charges": [2, 0, -1, -2], "further_charges_may_be_stable": true, "transition_levels": [{"charges": "+2/0", "above_valence_band_eV": 2.75, "below_conduction_band_eV": 2.08}, {"charges": "0/-1", "above_valence_band_eV": 4.54, "below_conduction_band_eV": 0.29}, {"charges": "-1/-2", "above_valence_band_eV": 4.73, "below_conduction_band_eV": 0.1}]}, "ground_state": {"method": "r²SCAN", "program": "our DFT code", "energy_above_hull_meV_per_atom": 0, "magnetic_order": "none"}, "notes_on_the_results": {"notes": ["VASP then ran HSE06 on five of the defect's structures and on the perfect cell, with the atoms held. Those are the states that were stable in r²SCAN or might become so, and the hybrid hasn't tested any other charge. The valence-band top is the perfect cell's highest level, moved by r²SCAN's step from its k-point to the true top, and the gap of 4.8 eV is HSE06's by our DFT code. These values leave out spin–orbit coupling, which hardly changes the ground state's gap.", "As the Fermi level rises through the gap, the defect's charge goes from +2 to 0, then −1, then −2. (+2/0) lies 2.75 eV above the valence-band top and 2.08 eV below the conduction-band bottom. It takes more than one electron at once, but there the charge +1 lies 0.03 eV higher, so near that a negative U isn't shown. (0/−1) lies 4.54 eV above the valence-band top and 0.29 eV below the conduction-band bottom. (−1/−2) lies 4.73 eV above the valence-band top and 0.10 eV below the conduction-band bottom.", "Counting from the valence-band top, the study from r²SCAN's energies, in the same gap, has (+2/+1) at 2.55 eV; (+1/0) at 2.67 eV; (0/−1) at 4.45 eV; (−1/−2) at 4.68 eV.", "At a charge of +2, its 2 nearest Sb (at first 2.00 Å away) move about 0.3 Å outwards. At a charge of 0, its 2 nearest Sb (at first 2.00 Å away) move about 0.05 Å inwards. At a charge of −1, with one unpaired electron and 73% of the atoms' spin on two Sb and three O, its 2 nearest Sb (at first 2.00 Å away) move about 0.1 Å inwards. At a charge of −2, its 2 nearest Sb (at first 2.00 Å away) move about 0.1 Å inwards.", "That near the conduction-band bottom, and at so high a charge, (−1/−2) may not lie in the gap at all, given the error of the correction for the cell's size.", "The charge −1 is stable by only 0.10 eV, which is within this method's error, so it may not be stable at all. HSE06 often makes so wide a gap too narrow, by a few tenths of an eV or, in the widest, by over 2 eV, so levels may lie further from one edge or both than is given, and one just inside the true gap may be missed.", "The remaining notes are on the crystal's structure and ground state.", "Learned potentials relaxed some other structures of this formula and put them higher, and DFT didn't calculate them, so one may still be lower."]}, "run_times": {"this_property": ["Our DFT code, r²SCAN single point (9 atoms, 81 k-points): 6 s on 4 vCPUs (AMD EPYC).", "Our DFT code, HSE06 single point with band energies (9 atoms, 4×4×4 k-mesh, bands at 2 k-points): 26 s on 16 vCPUs (AMD EPYC).", "Our DFT code, r²SCAN single point with band energies (9 atoms, 180 k-points, bands at 4 k-points): 10 s on 4 vCPUs (AMD EPYC).", "Our DFT code, r²SCAN DFPT Γ-point phonons, permittivity and Born charges with their ground state (9 atoms, 81 k-points, further k-points of its own for the field's response): 18 s on 16 vCPUs (AMD EPYC).", "pydefect, finite-size charge corrections, 17 runs: 2 to 4 s each on 4 vCPUs, summing to 41 s.", "Its runs, timed or not, include those on the perfect crystal, and the semilocal search for the defect's structures."]}}